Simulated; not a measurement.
{"formula": "Tl2MnAs2S5", "space_group": "Cmce", "property": "orbital make-up of the electronic states", "method": {"name": "r²SCAN, with Löwdin's projections of the states", "program": "our DFT code", "known_error": "In our tests on 61 crystals, our DFT code and VASP agreed within 0.05 eV on a centre and 1 point on a share nine times in ten, but another choice of orbitals often changes a share by 10 to 60% of itself, and typically moves a centre by 0.1 eV, or by 0.3 for an early metal's d and 0.7 for a metal's p."}, "notes": ["Our DFT code projects the states on free atoms' orbitals, made orthogonal by Löwdin's method, and our own script averages over energy, so counts and shares are approximate.", "A shell's centre is the mean energy of the middle 80% of its filled states, over all its element's atoms, and its marks are the means around their 10% and 90% points. Its count includes its share of the bonds, so a formally empty shell has one too.", "Energies are from the valence-band top, and states are counted down to −12 eV, or −17 for Tl 6s, Tl 6p, As 4s, As 4p and S 3p. A shell may have gaps between its marks, so its centre is a mean and needn't be a level. Weight in a distant band can pull a mark far out, and the centre too.", "The shares of the highest filled and the lowest empty state are means over any states that are degenerate with them. Those within 0.3 eV can differ, since a flatter band nearby can outweigh that state.", "The rest of the states lies in shells that aren't named, such as most elements' outer s, or in no orbital, as between the atoms. Most metals' empty p shells aren't projected on, so their neighbours' counts and shares take in part of that weight.", "These states are calculated without spin–orbit coupling, which would split Tl 6p.", "The remaining notes are on the crystal's structure and ground state.", "r²SCAN can choose the wrong magnetic order, or give one to a crystal that really has none."], "caution": "The crystal's structure or ground state is in some doubt; see the notes after the results.", "values": {"filled_shells": {"Tl 6s": {"electrons_per_atom": 1.9, "centre_eV": -4.69, "lower_mark_eV": -6.3, "upper_mark_eV": -1.4}, "Tl 6p": {"electrons_per_atom": 1.0, "centre_eV": null, "lower_mark_eV": null, "upper_mark_eV": -1.0}, "Mn 3d": {"electrons_per_atom": 5.3, "centre_eV": -2.66, "lower_mark_eV": -4.1, "upper_mark_eV": -0.7}, "As 4s": {"electrons_per_atom": 1.7, "centre_eV": -10.97, "lower_mark_eV": -15.4, "upper_mark_eV": -3.4}, "As 4p": {"electrons_per_atom": 2.8, "centre_eV": null, "lower_mark_eV": null, "upper_mark_eV": -1.7}, "S 3p": {"electrons_per_atom": 4.6, "centre_eV": -2.98, "lower_mark_eV": -6.2, "upper_mark_eV": -0.9}}, "shares_within_0.3_eV_of_the_valence_band_top_percent": {"S 3p": 58, "Mn 3d": 29, "Tl 6p": 5, "Tl 6s": 3, "As 4p": 2, "As 4s": 1, "the rest": 4}, "shares_within_0.3_eV_of_the_conduction_band_bottom_percent": {"Tl 6p": 24, "As 4p": 24, "S 3p": 23, "Mn 3d": 8, "As 4s": 6, "Tl 6s": 2, "the rest": 12}, "shares_of_the_highest_filled_state_percent": {"S 3p": 62, "Mn 3d": 29, "Tl 6p": 2, "Tl 6s": 1, "As 4p": 1, "the rest": 3}, "shares_of_the_lowest_empty_state_percent": {"S 3p": 28, "Tl 6p": 20, "As 4p": 19, "As 4s": 12, "Mn 3d": 9, "Tl 6s": 1, "the rest": 11}}, "structure": {"cell": {"a": 15.489, "b": 7.672, "c": 16.892}, "sites": [["Tl", "8d", 0.1474, 0, 0], ["Tl", "8f", 0, 0.0931, 0.1785], ["Mn", "8e", 0.25, 0.1503, 0.25], ["As", "16g", 0.1158, 0.0288, 0.6071], ["S", "8f", 0, 0.1598, 0.3807], ["S", "16g", 0.1354, 0.1039, 0.7355], ["S", "16g", 0.2195, 0.171, 0.3984]], "relaxed_in": "r²SCAN", "starting_structure": "a measured one from the Crystallography Open Database"}, "ground_state": {"method": "r²SCAN", "program": "our DFT code", "energy_above_hull_meV_per_atom": 6, "magnetic_order": "antiferromagnetic"}, "notes_on_the_results": {"notes": ["Part of Tl 6p lies far down, among the s bands, which pull its lower mark down to −13.8 eV, and can pull its centre too, which comes out at −4.38 eV, so neither is given as a value.", "Part of As 4p lies far down, among the s bands, which pull its lower mark down to −12.7 eV, and can pull its centre too, which comes out at −4.96 eV, so neither is given as a value.", "The remaining notes are on the crystal's structure and ground state.", "Without a U, the gap in r²SCAN of a compound with moments on an open d shell can be several times too narrow."]}, "run_times": {"this_property": ["Our DFT code, r²SCAN single point with density of states (40 atoms, 48 k-points, 256-point k-mesh for the density of states, spin-polarised): 16 min on 16 vCPUs (AMD EPYC)."]}}